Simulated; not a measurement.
{"formula": "WC", "space_group": "P-6m2", "property": "core-level shift in X-ray photoemission", "of": {"line": "C 1s", "reference": "graphite, in space group 194"}, "method": {"name": "r²SCAN without spin–orbit coupling, with a core electron lifted to the Fermi level on one atom in a supercell of 54 atoms, and the valence electrons relaxed (ΔSCF). Our own script subtracts the reference crystal's result", "program": "VASP 6.6.1", "known_error": "In our tests on 43 lines of metals it missed the measured shifts by 0.3 eV on average, and Pd's and Pt's in intermetallics were about 0.6 too high."}, "notes": ["A positive shift is a higher binding energy than the reference's. The initial-state part is from the level's depth in the ground state, and the screening part is positive where the hole is screened less well than in the reference. Satellites, vibrations and surfaces are left out.", "The level's depth is from the crystal's own cell, and the screening part from two runs of the supercell with the same settings, with the hole and without. There the hole's atom is a species of its own, and the others may have softer PAW files.", "The reference was calculated at its measured structure."], "values": {"binding_energy_from_the_fermi_level_eV": 282.44, "binding_energy_shift_eV": -1.96, "initial_state_part_eV": -0.92, "screening_part_eV": -1.05, "counted_from": "the Fermi level", "reference_counted_from": "the Fermi level"}, "structure": {"cell": {"a": 2.912, "c": 2.836}, "sites": [["W", "1a", 0, 0, 0], ["C", "1d", "1/3", "2/3", 0.5]], "relaxed_in": "r²SCAN", "starting_structure": "a measured one from the Crystallography Open Database"}, "ground_state": {"method": "r²SCAN", "program": "our DFT code", "energy_above_hull_meV_per_atom": 0, "magnetic_order": "none"}, "run_times": {"this_property": ["VASP, r²SCAN ground state with its core levels, 2 runs: 23 s (2 atoms, 23×23×23 k-mesh) and 23 s (4 atoms, 7,290 k-points) on 16 vCPUs (AMD EPYC).", "VASP, r²SCAN ΔSCF core-level binding energy from a ground state and a core-hole run, 2 runs: 4.8 min (54 atoms, 4×4×4 k-mesh) and 6.3 min (96 atoms, 48 k-points) on 16 vCPUs (AMD EPYC).", "Together these used 3.2 vCPU-hours.", "Its runs, timed or not, include those on its reference."]}}